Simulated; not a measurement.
{"formula": "MgCd3Te4", "space_group": "I-42m", "property": "self-trapping of a carrier as a small polaron", "of": {"carrier": "hole"}, "method": {"name": "r²SCAN+rVV10 supercell at one k-point, searched from several distortions in PBEsol, with the carrier's self-interaction avoided by taking its energy from an orbital of the distorted, neutral cell and its forces from a run with a twentieth of it", "program": "VASP 6.6.1, with our DFT code for the permittivities", "known_error": "In 34 cases in oxides and halides, of which only three were free holes, it agreed with measurement on whether a carrier traps itself."}, "notes": ["The values leave out spin–orbit coupling.", "The remaining notes are on the crystal's structure and ground state.", "The gap in r²SCAN+rVV10 is typically 20 to 30% too narrow, by our tests.", "With spin–orbit coupling a gap in r²SCAN+rVV10 is usually too narrow, so it needn't be nearer the real one than the gap without."], "caution": "Some of these results are doubtful; see the notes after them.", "values": {"trapping_energy_eV": 0.0}, "structure": {"cell": {"a": 6.497, "c": 12.993}, "sites": [["Mg", "2a", 0, 0, 0], ["Cd", "2b", 0, 0, 0.5], ["Cd", "4d", 0, 0.5, 0.25], ["Te", "8i", 0.2472, 0.2472, 0.1237]], "relaxed_in": "r²SCAN+rVV10", "starting_structure": "a calculated one from the Alexandria database"}, "ground_state": {"method": "r²SCAN+rVV10", "program": "our DFT code", "energy_above_hull_meV_per_atom": 2, "magnetic_order": "none"}, "notes_on_the_results": {"notes": ["The supercell has 48 atoms, and its images lie 12.2 Å apart. In that cell, at one mean-value k-point, away from Γ, VASP relaxed three starting distortions with PBEsol, in which none bound the hole, and then the likeliest of them with r²SCAN+rVV10. In r²SCAN+rVV10, at that k-point, the undistorted cell's highest filled orbital is 84% on Te and 15% on Cd, counting only what lies within spheres about the atoms.", "No self-trapped hole was found. From the likeliest starting structure it spread too far to count as localised in both functionals, even when the forces that it exerts on the atoms were artificially increased. So the trapping energy is given as 0. A large polaron, wider than the cell, isn't ruled out.", "A starting distortion around a single atom was calculated for Te, and for no other element. The valence-band top is mixed with Cd's 4d levels, which r²SCAN+rVV10 puts too high. That favours a free hole, so a hole that would trap itself may have been missed."]}, "run_times": {"this_property": ["Our DFT code, r²SCAN single point, 2 runs (8 atoms): 9 s (32 k-points) and 12 s (147 k-points) on 4 vCPUs (AMD EPYC).", "Our DFT code, r²SCAN single point with band energies, 2 runs (8 atoms, 32 k-points): 8 s (bands at 10 k-points) and 14 s (bands at 39 k-points) on 4 vCPUs (AMD EPYC).", "Our DFT code, r²SCAN DFPT Γ-point phonons, permittivity and Born charges with their ground state (8 atoms, 75 k-points, 7×7×7 k-mesh for the density and further k-points of its own for the field's response): 57 s on 16 vCPUs (AMD EPYC).", "pydefect, finite-size charge corrections: 2 s on 4 vCPUs (Intel Xeon)."]}}